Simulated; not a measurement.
{"title": "A matched pair for the selective deposition of HfO₂: HfCl₄, with FC₆H₄NH₂ as the inhibitor, on W(110) and on SiO₂", "precursor": "HfCl₄ [hafnium tetrachloride]", "inhibitor": "FC₆H₄NH₂ [4-fluoroaniline]", "series": ["Selective deposition: HfCl₄ [hafnium tetrachloride], after each inhibitor, on two surfaces. The first is bare W(110), and the second is amorphous SiO₂ with 4.1 OH per nm²"], "method": "Plane-wave PAW DFT, on periodic slabs. Learned potentials quenched any glass and proposed the poses and paths, and r²SCAN+rVV10 refined the lowest, so it gives the structures, bond lengths and charges. The other functionals' energies are single points on those structures, with hybrids only where the slab has a gap. A lower pose or path may exist, and only a few sorts of first reaction were searched. On a layer those were up to three sorts at what is left of the surface, and one attack on the inhibitor.", "known_errors": "Such calculations failed our test of whether they predict a measured selectivity. A kinetic rule, which we fixed beforehand, turned their energies into a call of growth on one surface, on the other, or with no selectivity. It was right for 22 of 50 published cases (44%), where always saying “no selectivity” is right for 25. Of the 25 selective cases it got 6 and had 3 backwards, and it called 9 of the other 25 selective. Where all the functionals agreed it was right for 19 of 38. On 24 further cases it got 11, as does that same guess. This tests the slabs, the energies and that rule together, and says nothing of any one energy's accuracy. The simpler comparisons of rates that are given here weren't tested themselves, and neither they nor the methods' agreement should be read as a forecast of whether or where a film grows. Each surface is one small, ideal patch, which is taken to stay as it is. A rate is that of the most reactive site that was found, however scarce, so a face with few such sites can seem as reactive as one with many. Steps, grain boundaries, dirt, later reactions, the precursor's decomposition in the gas and the growth of nuclei are left out, so a ratio of first steps' rates isn't a film's selectivity. This method's transition states missed our check against measurements: r²SCAN+rVV10 put 18 of 19, mostly of small molecules on silicon and metals, lower against the gas than experiments do, and was off by 0.38 eV on average (76% of their mean size, or 3.7 decades in a rate at 250 °C), and rev-vdW-DF2 by 0.30 eV (59%). A second check judged r²SCAN+rVV10's mean errors by pass marks that we fixed beforehand. Its measurements are mostly of small molecules, and its desorptions mostly of weakly bound ones, near 200 K. The 55 free-energy barriers to desorption from metals were 22% off, mostly too high, which passes, but is no better than guessing one value for all (rev-vdW-DF2 was 30% off, mostly too low, and misses). Without Au and Ag r²SCAN+rVV10's error is 32%, which would miss. The 31 on bare oxides and graphite were 18% off, which passes (rev-vdW-DF2 was 29% off, and misses). The 20 prefactors of desorption were 1.5 decades off, mostly too high, which only just passes, but is no better than guessing one value for all. The 16 free-energy barriers to a first reaction on metals were 26% off, mostly too low, which misses (rev-vdW-DF2 was 26% off, mostly too low, and misses). The 14 free-energy barriers to a layer's decomposition on metals were 51% off, mostly too high, which misses, and is no better than guessing one value for all (rev-vdW-DF2 was 50% off, and misses). The worst was four times too high, in a perfect layer that left its fragments no free site, and 3 more layers gave no value. The 10 chances that a precursor reacts at a collision were 4.2 decades off, too high in 8, which misses, and is no better than guessing one value for all (rev-vdW-DF2 was 4.0 decades off, too high in 8, and misses). About half of those references are our estimates from the dose that saturates a face, whereas the calculation is for its best site. The 12 chances that H₂ or CH₄ reacts at a collision with a metal were 1.6 decades off, too high in 12, which passes (rev-vdW-DF2 was 1.0 decades off, too high in 10, and passes). The 43 full layers' densities were 27% off, which misses. On metals the outcome was right for 42 of 43 molecules that react on heating, and 18 of 27 that leave whole, which misses. Another 5 of its slowest cases hadn't ended. No rate was checked for a precursor of Mo, Ru or Hf, on a native oxide, or for any precursor on a layer. The SiO₂ slab isn't in its lowest form. The values here count from the slab as it was prepared, unless they say otherwise.", "definitions": "Energies are electronic ones, in eV, with no zero-point term. A binding energy, a top and a reaction energy count from the surface and the molecule apart, and are negative where they lie lower. A reaction's top is its highest saddle, or what stands in for one, and its products may lie higher still. Its barrier is that top above the whole molecule's bound state, as it's given. No barrier was searched between that state and the gas or a path's start, so the desorption barrier is taken as the binding's size. A reaction's values are those of the site where its path was followed, and its product may lie lower at another. A table of the fastest reaction's rates takes each method's own fastest at each temperature. But on a layer each reaction's way in from the gas was followed too, and gives the top where it's the harder step. A star marks what is bound to the surface, and ·H a molecule or ligand that has taken up a hydrogen.", "rates": {"about": "Rates are by transition-state theory, from each named method's energies on r²SCAN+rVV10's structures, with a value for each temperature. The spread is the range of the methods' logarithms. rev-vdW-DF2 and optB88-vdW are close kin, so their agreement shows little. Gases are ideal, with their translation, rigid rotation, symmetry number and spin. Calculated vibrations are r²SCAN+rVV10's harmonic ones, of the whole molecule and of the surface's light atoms that it engages. A small imaginary one counts as real, and any under 50 cm⁻¹ is raised to that. Vibrations from the clean face are r²SCAN+rVV10's harmonic ones for the same sort of state without the inhibitor, so they leave out any entropy that crowding takes. Estimated vibrations come from a rule of ours, which turns a gas's rigid motions into soft vibrations and is fitted to calculated ones, so their prefactors are only typical ones. On 919 calculated states, most of them outside that fit, it misses the free energy's thermal part by 12% on average (about 13-fold in a rate at 280 °C), and by far more with bulky ligands, so it's shifted to match a like calculated state where there is one. Every site is taken to cover 0.2 nm², to match the calculated one, to ignore its neighbours and to trap each molecule that strikes it while it's empty. Desorption follows from that by detailed balance. “At once” marks a constant over kT/h, about 10¹³ s⁻¹, where this theory fails and no spread is given. A reaction's rate is how fast an unreacted site is converted for good, if that were its only reaction. A product can fall back until its by-product leaves, or until a further step uses it up, which is assumed to take a second. Only the time that a site spends unreacted is counted, so a rate can exceed that step's. An H atom that splits off an arriving molecule on a metal is assumed not to return. The rate includes the wait for a molecule, so it can't exceed the collisions, and methods that all reach that limit may still differ on the barrier. Tunnelling, other conformers and a weakly bound molecule's free gliding are left out, so the spread isn't the whole error. These are single steps on an ideal face, and not rates of growth.", "celsius": [150, 250, 350], "pressures_Pa": {"precursor": 10, "inhibitor": 100}}, "surfaces": {"W(110)": {"is": "bare W(110)", "work_function_eV": {"r²SCAN+rVV10": 4.99}}, "SiO₂": {"is": "amorphous SiO₂ with 4.1 OH per nm²", "note": "This is one patch of 1.5 nm² of one glass, whose sites differ from each other and from other patches'. It has strained small rings, and hollows about 5 Å deep.", "slab's_band_edges_from_the_vacuum_eV": {"r²SCAN+rVV10": {"highest_filled": -8.15, "lowest_empty": -1.93}, "HSE06-D3(BJ)": {"highest_filled": -9.09, "lowest_empty": -1.75}}}}, "precursor_on_the_clean_surfaces": {"W(110)": {"cell": "1.13 nm², 64 atoms before the gas, 3×3 k-points and 510 eV", "whole_molecule": {"held_by": "4 bonds between its Hf and the face's W and 3 bonds between its Cl and the face's W", "shortest_distances_Å": {"its Hf to the face's W": 2.76, "its Cl to the face's W": 2.51}, "its_most_stretched_bond": "Hf–Cl, by 10%", "bader_charge_of_the_bound_molecule_e": -0.65, "binding_energy_eV": {"r²SCAN+rVV10": -3.09, "rev-vdW-DF2": -2.74, "optB88-vdW": -2.7, "spread": "0.39 eV (13%)"}, "vibrations": "calculated", "desorption": {"log10_prefactor_per_second_at_250_C": 17.4, "log10_rate_constant_per_second": {"r²SCAN+rVV10": [-18.1, -11.3, -6.7], "rev-vdW-DF2": [-14.0, -8.0, -3.9], "optB88-vdW": [-13.5, -7.6, -3.6], "spread": [4.6, 3.7, 3.1]}}}, "fastest_reaction_by_r²SCAN+rVV10_at_250_C": {"equation": "HfCl₄ → HfCl₃* + Cl*", "doubts": ["Some of these results are doubtful; see the notes after them."], "sort": "scission of its Hf–Cl bond", "lengths_at_its_top_Å": {"Hf–Cl, parting": 3.27}, "bader_charge_of_the_gas's_atoms_at_its_end_e": -1.16, "vibrations": "calculated", "log10_prefactor_per_second_at_250_C": 12.2, "notes_on_the_results": {"doubts": ["By r²SCAN+rVV10 at 250 °C its product mostly falls back, so its rate rests on the assumed further step, and would be higher if that is quicker, as when its parts move apart on the metal or one of them desorbs."]}}}, "SiO₂": {"cell": "1.45 nm², 101 atoms before the gas, 1×1 k-points and 540 eV", "whole_molecule": {"held_by": "2 bonds between its Hf and the face's O and 2 hydrogen bonds between its Cl and the face's H", "shortest_distances_Å": {"its Hf to the face's O": 2.32, "its Cl to the face's H": 2.36}, "its_most_stretched_bond": "Hf–Cl, by 6%", "bader_charge_of_the_bound_molecule_e": -0.04, "binding_energy_eV": {"r²SCAN+rVV10": -1.32, "rev-vdW-DF2": -1.03, "optB88-vdW": -1.28, "HSE06-D3(BJ)": -1.36, "ωB97M-V": -1.44, "spread": "0.41 eV (31%)"}, "vibrations": "calculated", "desorption": {"log10_prefactor_per_second_at_250_C": 17.4, "log10_rate_constant_per_second": {"r²SCAN+rVV10": [3.0, 5.7, 7.6], "rev-vdW-DF2": [6.4, 8.5, 9.9], "optB88-vdW": [3.5, 6.2, 8.0], "HSE06-D3(BJ)": [2.5, 5.4, 7.3], "ωB97M-V": [1.6, 4.6, 6.7], "spread": [4.8, 3.9, 3.2]}}}, "fastest_reaction_by_r²SCAN+rVV10_at_250_C": {"equation": "O–H* + HfCl₄ → O–HfCl₃* + HCl", "sort": "exchange of its Cl with the face's O–H", "lengths_at_its_top_Å": {"O–H, parting": 1.39, "H–Cl, forming": 1.43, "Hf–O, forming": 2.1}, "reaction_energy_with_the_by_product_in_the_gas_eV": {"r²SCAN+rVV10": -0.56, "rev-vdW-DF2": -0.43, "optB88-vdW": -0.59, "HSE06-D3(BJ)": -0.66, "ωB97M-V": -0.67, "spread": "0.24 eV (43%)"}, "desorption_barrier_of_the_by_product_eV": {"r²SCAN+rVV10": 0.5, "rev-vdW-DF2": 0.4, "optB88-vdW": 0.49, "HSE06-D3(BJ)": 0.43, "ωB97M-V": 0.49, "spread": "0.10 eV (20%)"}, "vibrations": "calculated", "log10_prefactor_per_second_at_250_C": 12.5}}}, "inhibitor_on_the_clean_surfaces": {"W(110)": {"cell": "1.13 nm², 64 atoms before the gas, 3×3 k-points and 570 eV", "whole_molecule": {"held_by": "8 bonds between its C and the face's W and 1 bond between its N and the face's W", "shortest_distances_Å": {"its C to the face's W": 2.15, "its N to the face's W": 2.28}, "its_most_stretched_bond": "C–C, by 7%", "bader_charge_of_the_bound_molecule_e": -1.3, "binding_energy_eV": {"r²SCAN+rVV10": -3.54, "optB88-vdW": -2.78}, "vibrations": "calculated", "desorption": {"log10_prefactor_per_second_at_250_C": 19.6, "log10_rate_constant_per_second": {"r²SCAN+rVV10": [-22.7, -14.6, -9.1], "rev-vdW-DF2": [-17.0, -10.0, -5.3], "optB88-vdW": [-13.7, -7.3, -3.0], "spread": [9.0, 7.3, 6.1]}}}, "fastest_reaction_by_r²SCAN+rVV10_at_250_C": {"equation": "FC₆H₄NH₂ → C₆H₅FN* + H*, by N–H scission", "doubts": ["Some of these results are doubtful; see the notes after them."], "sort": "scission of its N–H bond", "lengths_at_its_top_Å": {"N–H, parting": 1.39}, "bader_charge_of_the_gas's_atoms_at_its_end_e": -2.0, "vibrations": "calculated", "log10_prefactor_per_second_at_250_C": 13.5, "notes_on_the_results": {"doubts": ["By r²SCAN+rVV10 at 250 °C its H could return within a second, so its rate holds only if that H is carried off."]}}, "other_reactions": [{"equation": "FC₆H₄NH₂ → C₆H₅FN* + H*, by C–H scission"}]}, "SiO₂": {"cell": "1.45 nm², 101 atoms before the gas, 1×1 k-points and 570 eV", "whole_molecule": {"held_by": "1 hydrogen bond between its N and the face's H and 1 hydrogen bond between its H and the face's O", "shortest_distances_Å": {"its N to the face's H": 1.61, "its H to the face's O": 2.14}, "bader_charge_of_the_bound_molecule_e": 0.09, "binding_energy_eV": {"r²SCAN+rVV10": -1.14, "rev-vdW-DF2": -1.07, "optB88-vdW": -1.34, "HSE06-D3(BJ)": -1.21, "ωB97M-V": -1.15, "spread": "0.27 eV (24%)"}, "vibrations": "calculated", "desorption": {"log10_prefactor_per_second_at_250_C": 18.4, "log10_rate_constant_per_second": {"r²SCAN+rVV10": [5.8, 8.2, 9.8], "rev-vdW-DF2": [6.7, 8.9, 10.4], "optB88-vdW": [3.5, 6.3, 8.2], "HSE06-D3(BJ)": [4.9, 7.5, 9.2], "ωB97M-V": [5.7, 8.1, 9.8], "spread": [3.2, 2.6, 2.2]}}}, "fastest_reaction_by_r²SCAN+rVV10_at_250_C": {"equation": "OH* + FC₆H₄NH₂ → C₆H₅FN* + H₂O", "sort": "condensation of its N–H with the face's O–H group", "lengths_at_its_top_Å": {"N–H, parting": 1.27, "Si–O, parting": 2.12, "H–O, forming": 1.25, "Si–N, forming": 1.82}, "desorption_barrier_of_the_by_product_eV": {"r²SCAN+rVV10": 0.51, "rev-vdW-DF2": 0.47, "optB88-vdW": 0.51, "HSE06-D3(BJ)": 0.49, "ωB97M-V": 0.49, "spread": "0.04 eV (8%)"}, "vibrations": "calculated", "log10_prefactor_per_second_at_250_C": 12.7}, "other_reactions": [{"equation": "FC₆H₄NH₂ → C₆H₅FN* + H*, by N–H scission, opening one of the face's Si–O bonds", "doubts": ["Some of these results are doubtful; see the notes after them."], "r²SCAN+rVV10": {"reaction_energy_eV": -0.48}, "notes_on_the_results": {"doubts": ["At 250 °C its product mostly falls back.", "Its reaction energy is that of a lower form of the product, to which no way was calculated."]}}]}}, "inhibitor_layers": {"W(110)": {"form": "a layer of C₆H₅NF from FC₆H₄NH₂, held by N–W and C–W bonds (FC₆H₄NH₂ → C₆H₅NF* + ½ H₂)", "molecules_in_the_cell": 4, "molecules_per_nm2": 2.7, "height_Å": 3.5, "bonds_to_the_face": {"N–W": {"for_each_molecule": 1.8, "mean_Å": 2.19}, "C–W": {"for_each_molecule": 7.8, "mean_Å": 2.4}}, "share_of_the_face_hidden_from_above": 0.96, "widest_opening_from_above_Å": 1.0, "widest_opening_with_one_missing_Å": 4.8, "energy_of_adding_the_first_eV": {"r²SCAN+rVV10": -2.98, "rev-vdW-DF2": -2.66, "optB88-vdW": -2.44, "spread": "0.54 eV (18%)"}}, "SiO₂": {"form": "a layer of C₆H₅NF from FC₆H₄NH₂, held by N–Si bonds, in place of some of the face's OH (FC₆H₄NH₂ + OH* → C₆H₅NF* + H₂O)", "molecules_in_the_cell": 5, "molecules_per_nm2": 3.4, "height_Å": 4.1, "bonds_to_the_face": {"N–Si": {"for_each_molecule": 1.0, "mean_Å": 1.7}}, "hydrogen_bonds": {"the face's O–H to its N": {"for_each_molecule": 0.2, "mean_Å": 2.02}, "its N–H to the face's O": {"for_each_molecule": 0.2, "mean_Å": 2.16}}, "share_of_the_face_hidden_from_above": 0.82, "widest_opening_from_above_Å": 3.5, "widest_opening_with_one_missing_Å": 3.4, "face's_protons_left_in_the_cell": {"O–H": 1}, "energy_of_adding_the_first_eV": {"r²SCAN+rVV10": 0.01, "rev-vdW-DF2": 0.04, "optB88-vdW": -0.16, "HSE06-D3(BJ)": -0.11, "ωB97M-V": -0.1, "spread": "0.20 eV"}, "notes_on_the_results": {"doubts": ["By r²SCAN+rVV10 this form wouldn't be taken up in 100 s at 100 Pa and then stay for a second, between 100 and 300 °C, so the layer may not form.", "At 200 °C, with the inhibitor at 100 Pa and what it gives off at 0.1 Pa, this layer's free energy is about 0.5 eV a cell above that of a layer of 1 molecule, by r²SCAN+rVV10 and a lone molecule's thermal terms. So it would fill only with more of the inhibitor, or less of that gas."]}}}, "precursor_on_a_full_layer": {"SiO₂": "It wasn't calculated, since this layer isn't shown to stay at any of these temperatures, by any of the methods."}, "precursor_on_a_layer_with_one_molecule_missing": {"W(110)": {"cell": "1.48 nm², with 123 atoms in the slab and its layer, 2×2 k-points and a cutoff of 570 eV", "not_searched": ["No further reaction was searched, since in the learned potential the precursor reacts freely with the face itself."], "whole_molecule": {"held_by": "bonding of its Hf to an inhibitor's N, bonding of its Cl to the face's W and bonding of its Hf to the face's W", "shortest_distances_Å": {"its Cl to the face's W": 2.57, "its Hf to an inhibitor's N": 2.27}, "height_of_its_Hf_above_the_undisturbed_layer's_highest_heavy_atom_Å": 0.3, "bader_charge_of_the_bound_molecule_e": -0.16, "binding_energy_eV": {"r²SCAN+rVV10": -1.97, "rev-vdW-DF2": -1.63, "optB88-vdW": -1.75, "spread": "0.34 eV (17%)"}, "vibrations": "estimated", "desorption": {"log10_prefactor_per_second_at_250_C": 18.3, "log10_rate_constant_per_second": {"r²SCAN+rVV10": [-4.4, -0.1, 2.9], "rev-vdW-DF2": [-0.4, 3.2, 5.6], "optB88-vdW": [-1.8, 2.0, 4.6], "spread": [4.0, 3.3, 2.7]}}}}, "SiO₂": "It wasn't calculated, since this layer isn't shown to stay at any of these temperatures, by any of the methods."}}